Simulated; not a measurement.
{"formula": "La6CoIrSn2", "space_group": "C2/m", "property": "plasma frequency and Fermi velocity", "method": {"name": "r²SCAN", "program": "The DFT code and BoltzTraP2 26.3.1", "known_error": "In our tests on 28 metals, its plasma frequencies missed the measured ones by 13% in the median and were mostly too high, most of all in the magnets Fe and FeSn, at 1.7 and 2.6 times the measured."}, "notes": ["BoltzTraP2 interpolated the bands from 365 irreducible k-points. The sums over the Fermi surface are at 300 K, without spin–orbit coupling. The plasma frequency is Drude's, unscreened. All electrons are taken to have one mean free path λ, which isn't calculated. Correlations that make electrons heavier are left out.", "The remaining notes are on the crystal's structure and ground state.", "r²SCAN puts the magnetic metals Cr, Fe and Co too low in energy beside many of their compounds, so one that has been made can seem unstable, most of all where that element is among its competing phases."], "structure": {"cell": {"a": 13.248, "b": 7.485, "c": 7.643, "beta": 122.34}, "sites": [["La", "4i", 0.2551, 0, 0.3268], ["La", "8j", 0.0391, 0.241, 0.8019], ["Co", "2a", 0, 0, 0], ["Ir", "2d", 0, 0.5, 0.5], ["Sn", "4i", 0.2581, 0, 0.7695]], "relaxed_in": "r²SCAN", "starting_structure": "a calculated one from the Alexandria database"}, "values": {"plasma_frequency_eV": 3.0, "rms_fermi_velocity_1e5_m_per_s": 4.28, "resistivity_times_mean_free_path_1e-16_ohm_m2": 24.3, "lowest_plasma_frequency_eV": 2.35, "highest_plasma_frequency_eV": 3.39, "resistivity_times_mean_free_path_along_best_axis_1e-16_ohm_m2": 20.3, "resistivity_times_mean_free_path_along_worst_axis_1e-16_ohm_m2": 37.2}, "ground_state": {"method": "r²SCAN", "program": "dft", "energy_above_hull_meV_per_atom": 106, "magnetic_order": "none"}, "notes_on_the_results": {"notes": ["The plasma frequency is 3.39 eV along b, 3.14 at 3° from c and 2.35 at 3° from the normal to the bc plane, with a root mean square of 3.00. On their own k-mesh, these sums have 0.60 states per eV and atom at the Fermi level.", "The resistivity times λ is 20.3 × 10⁻¹⁶ Ω m² along b, 21.1 along c and 37.2 normal to the bc plane, with a harmonic mean of 24.3.", "The remaining notes are on the crystal's structure and ground state.", "The crystal's relaxation began in space group P-1 with 10 atoms in the primitive cell, and ended within 0.03 Å of the higher symmetry of space group C2/m."]}, "run_times": {"this_property": ["r²SCAN single point with band energies, 3 runs (10 atoms, 150 k-points): from 20 s (bands at 365 k-points) to 50 s (bands at 320 k-points) on 16 vCPUs, summing to 1.7 min.", "BoltzTraP2, band interpolation and Boltzmann transport, 2 runs (10 atoms, 5 bands): 4 s (128 irreducible k-points) and 4 s (365 irreducible k-points) on 4 vCPUs (AMD EPYC).", "Together these used 28 vCPU-minutes."]}}